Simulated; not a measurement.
{"formula": "Cu2ZnSiS4", "space_group": "Pmn2_1", "property": "the gap and the moments in a hybrid functional", "method": {"name": "a hybrid functional, starting from the crystal as relaxed in r²SCAN", "program": "dft", "settings": {"hybrid": "PBE0"}, "run_in": "PBE0", "as_run": ["The DFT code calculated the crystal as relaxed in r²SCAN, with no atom moved, in PBE0, which has 25% exact exchange at every range, with the rest of exchange and correlation from PBE."], "in_general": "Bands and any moments are made self-consistent in the hybrid from the ground state's magnetic order, with atoms held and without spin–orbit coupling. The less a crystal screens, the more exact exchange it needs. In our tests against 125 nonmagnetic solids' measured gaps, HSE06 was mostly nearer where PBE0 gave under 5 eV, which averaged 0.5 too wide. PBE0 was nearer above. Beyond 6.5 eV both fell short. The DFT code gives the levels and the moments, and our own scripts find the band edges among them."}, "notes": ["The DFT code calculated the crystal as relaxed in r²SCAN, with no atom moved, in PBE0, which has 25% exact exchange at every range, with the rest of exchange and correlation from PBE."], "values": {"band_gap_by_PBE0_in_eV": 3.37}, "structure": {"cell": {"a": 7.311, "b": 6.41, "c": 6.116}, "sites": [["Cu", "4b", 0.248, 0.1717, 0], ["Zn", "2a", 0, 0.3483, 0.4908], ["Si", "2a", 0, 0.6702, 0.9897], ["S", "2a", 0, 0.3553, 0.8738], ["S", "2a", 0, 0.6804, 0.3405], ["S", "4b", 0.2371, 0.8341, 0.8712]], "relaxed_in": "r²SCAN", "starting_structure": "a measured one from the Crystallography Open Database"}, "notes_on_the_results": {"notes": ["Band gap (PBE0): 3.37 eV, direct, at Γ. r²SCAN's own gap is 1.79 eV, and direct."]}, "run_times": {"this_calculation": ["PBE0 single point with band energies (16 atoms, 36 k-points, bands at 2 k-points): 25 s on 16 vCPUs (AMD EPYC)."]}}